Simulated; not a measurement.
{"formula": "Bi2P4O13", "space_group": "C2/c", "property": "lattice thermal conductivity", "of": {"temperature_K": 600}, "method": {"name": "the phonons' Boltzmann equation with three-phonon, four-phonon and isotope scattering, and wave-like tunnelling between branches, on forces from r²SCAN", "program": "The DFT code, phono3py 4.13 and FourPhonon 1.3, with our own scripts for the force constants", "known_error": "In our tests near 300 K, some in PBEsol, crystals that were too anharmonic for this method or had imaginary modes came out at 0.3 to 4 times the measured value."}, "notes": ["An element's sites are numbered in the order in which the structure lists them.", "Wavevectors q are in the reciprocal axes of the conventional cell.", "The vibrations are calculated without spin–orbit coupling, which can shift them with such heavy atoms.", "The remaining notes are on the crystal's structure and ground state.", "With spin–orbit coupling a gap in r²SCAN is usually too narrow, so it needn't be nearer the real one than the gap without."], "caution": "Some of these results are doubtful; see the notes after them.", "structure": {"cell": {"a": 12.035, "b": 6.906, "c": 13.291, "beta": 106.4}, "sites": [["Bi", "8f", 0.1963, -0.0003, 0.0597], ["P", "8f", 0.0105, 0.3569, 0.3632], ["P", "8f", 0.2303, 0.4942, 0.1592], ["O", "4e", 0, 0.267, 0.25], ["O", "8f", 0.0018, 0.1941, 0.4343], ["O", "8f", 0.0966, 0.4994, 0.1569], ["O", "8f", 0.112, 0.4926, 0.3935], ["O", "8f", 0.1999, 0.0061, 0.7272], ["O", "8f", 0.2476, 0.1802, 0.9025], ["O", "8f", 0.249, 0.3276, 0.5988]], "relaxed_in": "r²SCAN", "starting_structure": "a measured one from the Crystallography Open Database"}, "values": {"conductivity_W_per_m_K": null}, "ground_state": {"method": "r²SCAN", "program": "dft", "energy_above_hull_meV_per_atom": 0, "magnetic_order": "none"}, "notes_on_the_results": {"notes": ["The conductivity isn't settled, since the calculation gives its phonons a mean width of 9.9% of their frequencies, which is too wide for the method, whose limit is 8%. That width may be the method's error, since the crystal has stiff bonds, with phonons up to 1264 cm⁻¹, and where such bonds swing, as in a molecular ion, this method can overstate four-phonon scattering. Without four-phonon scattering, whose calculated rates are unsure once they are so high, the mean width would be 4.7%. The fitted force constants give no imaginary phonon.", "The solution itself came to 0.93 W/(m K), as a mean over directions. That and the figures below may be far off, and count as no values. In our tests, crystals that were too anharmonic mostly came out at 0.4 to 0.9 times their measured conductivities, but CuI at 4 times. The force constants were fitted to the forces in 70 randomly displaced supercells, with Born charges found by perturbation theory with r²SCAN.", "By direction, the solution came to 0.94 W/(m K) along a, 0.97 along b and 0.92 along c, and its principal values are 0.83, 0.97 and 0.99. The lowest lies 34° from the normal to a and b.", "The heat capacity is 2.55 MJ/(m³ K). In displacements as large as classical thermal motion's, the cubic forces are 18% of the harmonic ones. The strongest bonds set that figure, which says little of a loosely held atom. Over all the modes, most of which carry little heat, the phonons' widths are on average 9.9% of their frequencies, and would be 4.7% without four-phonon scattering. Four-phonon collisions make 37% of the scattering of those that carry the heat.", "Half of the heat is carried by phonons below 45 cm⁻¹, and nine tenths below 513, in a spectrum that reaches 1264 and whose widest gap runs from 787 to 939. Half is carried by free paths of over 3.7 nm, in modes that hold 0.70% of the heat capacity. Half is carried by phonons that are faster than 2.1 km/s, and half by those that live longer than 1.6 ps. These medians follow whichever modes still carry the heat, so more scattering can raise them.", "By frequency, in steps of 100 cm⁻¹ from zero, the shares of the heat are 72, 8, 5, 2, 3, 4, 0, 1, 0 and 0%, with 5% above 1000. By branch, counted from the lowest at each wavevector, the first 6 carry 23, 21, 10, 6, 6 and 1%, and the other 108 together 33%.", "These are the 8 modes with the largest shares of the heat on this mesh of 126 wavevectors, each with its number of equivalent wavevectors, its frequency, speed and lifetime, and their joint share: branch 1 at q = (0, 0, 1/3), ×2, 21 cm⁻¹, 2.8 km/s, 9.0 ps, 4.7%; branch 3 at q = (0, 1/7, 0), ×2, 35 cm⁻¹, 4.7 km/s, 3.8 ps, 3.8%; branch 1 at q = (0, 1/7, 1/3), ×4, 26 cm⁻¹, 2.4 km/s, 5.2 ps, 3.2%; branch 5 at q = (0, 1/7, 1/3), ×4, 50 cm⁻¹, 3.9 km/s, 1.9 ps, 3.1%; branch 1 at q = (0, 1/7, 0), ×2, 15 cm⁻¹, 2.2 km/s, 14 ps, 3.0%; branch 2 at q = (1/3, 1/7, 0), ×4, 37 cm⁻¹, 3.4 km/s, 2.3 ps, 2.9%; branch 2 at q = (0, 0, 1/3), ×2, 22 cm⁻¹, 2.4 km/s, 6.8 ps, 2.7%; branch 2 at q = (0, 1/7, 0), ×2, 19 cm⁻¹, 2.6 km/s, 8.2 ps, 2.7%. The modes nearest Γ also stand for the longer waves that the mesh misses, so their shares, and those of the lowest frequencies, depend on the mesh. The four-phonon rates are sampled at random, so the lifetime and share of a mode that is scattered mostly that way can be far off.", "It would be 30% higher without four-phonon scattering, the same with one isotope of each element, and the same by relaxation times, which treat every collision as resisting the flow. Tunnelling between modes gives 60% of it, or 0.56 W/(m K), which is left out of the shares of the heat above. Our own correction for the longest sound waves, which phono3py's mesh samples poorly, gives 7% of the conductivity. In grains of 100 nm, whose walls scatter every phonon, it is 0.90 W/(m K), or 97% as much. That includes 0.56 W/(m K) of tunnelling, which was calculated again with the walls' scattering added to the modes' widths. Of the heat in those grains, tunnelling aside, half is carried below 49 cm⁻¹ and nine tenths below 521, and the lowest three branches carry 51%. With tunnelling, the conductivity within such a grain is 0.91 W/(m K) along a, 0.94 along b and 0.90 along c. Tunnelling isn't calculated again for the mean values without four-phonon scattering and with one isotope of each element, but is held at 0.56 W/(m K).", "By the fitted force constants, the lowest optical mode at Γ is 49 cm⁻¹, with 92% of its kinetic energy on O (43% on O5 and 20% on O6); and the lowest mode of the waves that double the cell, at the zone-boundary point q = (1, 0, 0), is 29 cm⁻¹, moving the atoms mostly along b, with 77% of its kinetic energy on Bi and 17% on O. Under 40 cm⁻¹ the fit can be off by tens of cm⁻¹, and can hide a weak instability. A mode can be low because its atoms are heavy, so these shares needn't show which atom is held most loosely.", "At 600 K its phonons are strongly damped. Heat then also shifts their frequencies, which is left out, and can change the value by a third or more. The widths and the four-phonon share may be too high, and the conductivity too low, since the crystal has stiff bonds, with phonons up to 1264 cm⁻¹, and where such bonds swing, as in a molecular ion, this method can overstate four-phonon scattering.", "A separate calculation of its harmonic spectrum, by frozen waves, found no imaginary mode at its own wavevectors.", "The remaining notes are on the crystal's structure and ground state.", "Without spin–orbit coupling, a wide gap in r²SCAN of an oxide of Bi is typically within about 10% of the measured edge of absorption."]}, "run_times": {"this_property": ["Drawing of randomly displaced supercells: 5 s on 4 vCPUs (Intel Xeon).", "r²SCAN single point, 70 runs: from 7 s (114 atoms, 2 k-points) to 63 s (190 atoms, 6 k-points) on 16 vCPUs (AMD EPYC), summing to 22 min.", "r²SCAN single point, 4 runs (114 atoms, 1 k-point): 20 to 23 s each on 4 vCPUs (AMD EPYC), summing to 89 s.", "r²SCAN DFPT permittivity and Born charges with their ground state (38 atoms, 24 k-points, further k-points of its own for the field's response): 39 s on 16 vCPUs (AMD EPYC).", "phono3py and FourPhonon, phonon Boltzmann transport with three-phonon scattering and randomly sampled four-phonon processes, after a fit of force constants to given forces (38 atoms, 126 three-phonon q-points): 15 min on 16 vCPUs (AMD EPYC).", "Together these used 10 vCPU-hours."]}}